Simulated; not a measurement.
{"series": "Capture at the levels of Pt_Si in 4H-SiC", "what_changes": "the charge", "about": "These values are gathered from the members' own records, and the series may have further members that aren't given here. A pair of members is compared in the methods that have both. The methods disagree on it if two put it in opposite orders, each by more than any stated margin, and it's otherwise too close to tell if one is within that margin. Signs are counted likewise. A percentage is null where the mean size is within the margin. Agreement between methods doesn't show that they're right.", "quantities": [{"quantity": "the level above the valence band, in eV", "methods_and_checks": ["DFT, in supercells of 120 to 224 sites, with the screened hybrid HSE06, r²SCAN with 1/ε∞ of exact exchange (DD-r²SCAN), the middle-range hybrid HISS and plain r²SCAN. Each has its own band edges and its own curves, along the line between the two charges' minima. A small v is a vacancy. HSE06's levels passed their lab check, missing 55 measured ones, mostly in Si, Ge and GaN, by 0.13 eV on average (10% of the gap), while HISS's and r²SCAN's failed it. HSE06's differences within a host missed by 0.14 eV, nearly their own mean size, its only three in oxides were about 0.4 eV too shallow, and no gate oxide or silicon nitride was checked."], "members": [{"member": "(+2/+1)", "note": "It lies on the hexagonal site of Si.", "HSE06": 0.58, "DD-r²SCAN": 0.69, "r²SCAN": 0.33}, {"member": "(+1/0)", "note": "It lies on the hexagonal site of Si. Its own record has further notes.", "HSE06": 1.13, "DD-r²SCAN": 1.27, "HISS": 1.33, "r²SCAN": 0.86}, {"member": "(0/-1)", "note": "It lies on the hexagonal site of Si. Its own record has further notes.", "HSE06": 1.7, "DD-r²SCAN": 1.81, "HISS": 1.91, "r²SCAN": 1.39}, {"member": "(-1/-2)", "note": "It lies on the hexagonal site of Si.", "HSE06": 2.66, "DD-r²SCAN": 2.84, "HISS": 3.0}]}, {"quantity": "the mean of the two charges' relaxation energies, in eV", "methods_and_checks": ["DFT, in supercells of 120 to 224 sites, with the screened hybrid HSE06, r²SCAN with 1/ε∞ of exact exchange (DD-r²SCAN), the middle-range hybrid HISS and plain r²SCAN. Each has its own band edges and its own curves, along the line between the two charges' minima. A small v is a vacancy. These missed their lab check: 20 in HSE06, mostly in GaN, were too large by 0.17 eV on average (53% of their mean), as an offset and not a factor, though changes within a host were good to 28%."], "members": [{"member": "(+2/+1)", "note": "It lies on the hexagonal site of Si.", "HSE06": 0.29, "DD-r²SCAN": 0.29, "HISS": 0.32, "r²SCAN": 0.25}, {"member": "(+1/0)", "note": "It lies on the hexagonal site of Si. Its own record has further notes.", "HSE06": 0.29, "DD-r²SCAN": 0.3, "HISS": 0.32, "r²SCAN": 0.26}, {"member": "(0/-1)", "note": "It lies on the hexagonal site of Si. Its own record has further notes.", "HSE06": 0.3, "DD-r²SCAN": 0.3, "HISS": 0.32, "r²SCAN": 0.27}, {"member": "(-1/-2)", "note": "It lies on the hexagonal site of Si.", "HSE06": 0.26, "DD-r²SCAN": 0.26, "HISS": 0.28, "r²SCAN": 0.24}], "agreement": {"margin": 0.03, "all methods": {"on_each_member's_sign": {"agree": 4, "disagree": 0}, "on_each_pair's_order": {"agree": 0, "disagree": 0, "too_close_to_tell": 6}}, "DD-r²SCAN against HSE06": {"on_each_member's_sign": {"agree": 4, "disagree": 0}, "on_each_pair's_order": {"disagree": 0, "too_close_to_tell": 5}, "mean_difference": 0.0025, "mean_absolute_difference_in_changes_between_members_as_percent_of_their_mean_size": null}, "HISS against HSE06": {"on_each_member's_sign": {"agree": 4, "disagree": 0}, "on_each_pair's_order": {"disagree": 0, "too_close_to_tell": 5}, "mean_difference": 0.025, "mean_absolute_difference_as_percent_of_the_mean_size": 8.8, "mean_absolute_difference_in_changes_between_members_as_percent_of_their_mean_size": null}, "r²SCAN against HSE06": {"on_each_member's_sign": {"agree": 4, "disagree": 0}, "on_each_pair's_order": {"agree": 0, "disagree": 0, "too_close_to_tell": 6}, "mean_difference": -0.03, "mean_absolute_difference_as_percent_of_the_mean_size": 10.5, "mean_absolute_difference_in_changes_between_members_as_percent_of_their_mean_size": null}}}, {"quantity": "the classical barrier to capturing an electron, in eV, where the level is in the gap and the curves give one under 2.5", "methods_and_checks": ["DFT, in supercells of 120 to 224 sites, with the screened hybrid HSE06, r²SCAN with 1/ε∞ of exact exchange (DD-r²SCAN), the middle-range hybrid HISS and plain r²SCAN. Each has its own band edges and its own curves, along the line between the two charges' minima. A small v is a vacancy. These missed their lab check: half of 16 in HSE06 were 0.12 to 2.3 eV where the measured activation energy is under 0.09, so a high one doesn't show that the real capture is slow."], "members": [{"member": "(+2/+1)", "note": "It lies on the hexagonal site of Si. HSE06's is over 2.5."}, {"member": "(+1/0)", "note": "It lies on the hexagonal site of Si. Its own record has further notes. HSE06's and r²SCAN's rest on an extended curve."}, {"member": "(0/-1)", "note": "It lies on the hexagonal site of Si. Its own record has further notes."}, {"member": "(-1/-2)", "note": "It lies on the hexagonal site of Si. HSE06's and HISS's rest on an extended curve.", "HSE06": 0.05, "r²SCAN": 0.0}]}, {"quantity": "the classical barrier to capturing a hole, in eV, where the level is in the gap and the curves give one under 2.5", "methods_and_checks": ["DFT, in supercells of 120 to 224 sites, with the screened hybrid HSE06, r²SCAN with 1/ε∞ of exact exchange (DD-r²SCAN), the middle-range hybrid HISS and plain r²SCAN. Each has its own band edges and its own curves, along the line between the two charges' minima. A small v is a vacancy. These missed their lab check: half of 16 in HSE06 were 0.12 to 2.3 eV where the measured activation energy is under 0.09, so a high one doesn't show that the real capture is slow."], "members": [{"member": "(+2/+1)", "note": "It lies on the hexagonal site of Si.", "HSE06": 0.08, "r²SCAN": 0.01}, {"member": "(+1/0)", "note": "It lies on the hexagonal site of Si. Its own record has further notes. HSE06's, DD-r²SCAN's, HISS's and r²SCAN's rest on an extended curve."}, {"member": "(0/-1)", "note": "It lies on the hexagonal site of Si. Its own record has further notes. HSE06's, DD-r²SCAN's, HISS's and r²SCAN's rest on an extended curve."}, {"member": "(-1/-2)", "note": "It lies on the hexagonal site of Si. HSE06's is over 2.5."}]}]}